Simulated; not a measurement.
{"step": "SiH2Cl2* → SiH2Cl* + Cl*", "covered_by": "Si*, 18 in the cell, or 11.8 a nm²", "face": "TaSi₂(10-12)", "about": "Part of a network of reactions for the thermal atomic layer deposition of TaSi2 on itself. The slab was cut from the crystal at rev-vdW-DF2's lattice (a = 4.800, c = 6.586 Å), and is 7.6 Å thick, with its lowest 52% of atoms held and Si outermost. In rev-vdW-DF2 it had the lowest surface energy of 24 endings of 6 low-index faces that aren't polar, each in its smallest cell, at chemical potentials midway between those of the film's equilibria with its two neighbouring solids. In rev-vdW-DF2's tests of this slab with Cl, CO and an adatom, a finer k-mesh than the energies' moved an energy of adsorption by up to 0.009 eV (0.6%), a wider cell (where the site was the same) by 0.01 eV (0.7%), and more held layers by 0.06 eV (3.8%), where the percentages are of those energies' mean size.", "method": "Plane-wave PAW DFT in our DFT code. rev-vdW-DF2 made the structures and vibrations, from starts that learned potentials proposed, and r²SCAN+rVV10, optB88-vdW and RPBE are single points on those structures. optB88-vdW is close kin to rev-vdW-DF2, so their agreement shows little. RPBE has no dispersion, so it binds large fragments too weakly, to the slab and to each other. A star marks what is adsorbed. Energies are electronic, with no zero-point energy unless they say so. PET-MAD ran with D3 dispersion. The slab is Ta27Si60, with its lowest 45 atoms held, in a cell of 1.53 nm² by 27.5 Å, with a dipole correction. Its k-mesh is 2×2 shifted for structures and 3×3 shifted for energies, which are extrapolated from a Gaussian smearing of 0.2 eV. Each energy had a search for lower electronic states. rev-vdW-DF2's also tested for a magnet, and the other methods have spin only where it found one. In a bond or a structure the slab's atoms are marked (s) and the layer's (l), and z is from the slab's highest atom under the layer alone. Atoms count as bonded within 1.22 times the sum of their covalent radii plus 0.1 Å, and hollows of different stacking aren't told apart. Wavenumbers are with the slab held still, so by the reduced mass the stretch of a bond to one of its atoms is too low, by up to about half where that atom is much the lighter. The layer is held still too, so the stretch of a heavy atom's bond to one of its light atoms can be several times too low. The layer serves as the surface. Its atoms stay near their places in the lowest arrangement found in which all touch the slab, and none of the slab's moves by over about 1.8 Å. Each energy is taken against that layer alone. Whatever the equation names is added to the whole layer. Whether such a layer would form, or last at a process's temperature, isn't tested here. Each reactant and product is at its lowest found, in a cell of its own with the whole layer. But SiH2Cl2* was sought by landing the free molecule, so a lower form may lie behind a barrier. A path may pass through such a form, and the values still count from the given one.", "the_layer_alone_in_rev-vdW-DF2": {"copies_by_their_bonds": {"Si to 1 Si and 1 Ta": 5, "Si to 3 Si and 1 Ta": 4, "Si to 2 Si and 2 Ta": 4, "Si to 1 Si": 2, "Si to 4 Si and 2 Ta": 1, "Si to 1 Si and 2 Ta": 1, "no bond to the slab": 1}, "contacts_of_bonding_length_between_copies": {"Si–Si": 20}, "it_rebuilds_the_face": "It moves atoms of the slab by up to about 1.6 Å."}, "search": "The learned potential PET-MAD began 18 scans and 40 guesses with the bonds half made, and refined the lowest. DFT tried 2 of its lowest paths, and a lower one may exist. Moves between sites are taken to be faster than the step.", "known_errors": ["Against 15 barriers of small molecules on Ru, Rh, Ir and NiAl, derived from measurements (three are those of functionals that match molecular beams, one of them RPBE), the mean absolute error was 0.41 eV (46% of the mean size) in rev-vdW-DF2, 0.50 (55%) in r²SCAN+rVV10, 0.35 (39%) in optB88-vdW and 0.16 (18%) in RPBE. On average rev-vdW-DF2 put the 7 from the gas 0.56 eV (77%) too low, the 5 splittings on the surface 0.29 eV (31%) too low and the 3 recombinations 0.28 eV (22%) too high. In rev-vdW-DF2, 29 differences between them of over 0.2 eV (0.87 on average) were 58% off, and 86% had the right sign. So rev-vdW-DF2 missed our pass mark (0.2 eV and 25%, with differences under 50% off and 85% right in sign). RPBE met it. Trends between faces are barely tested. No measured case had a halogen, a precursor or a large ligand, or was on Mo or a silicide.", "That check is of clean faces. Among spectators only two values were checked, water's binding among O on Ru and CO's barrier to burning among O on Rh (with 0.44 of a layer, against the measured 0.5), and the mean absolute error was 0.18 eV (20% of the mean size) in rev-vdW-DF2, 0.33 (37%) in r²SCAN+rVV10, 0.18 (21%) in optB88-vdW and 0.27 (30%) in RPBE. These are too few for a pass.", "A lower arrangement may exist. A fragment that is no step's reactant has seldom had such a start.", "Of 161 random states and tops on covered faces, a search twice as long from another seed found one lower by over 0.1 eV for 29 (18%), by 1.12 eV at most, and only a higher one for 25. It found one for 1 of the 2 that had none.", "In 14 random cases with no spin in the narrower cells, VASP's r²SCAN+rVV10 gave the saddles' heights over their two ends within 0.008 eV of this program's on average (1.0% of their mean size), and 0.04 eV at worst."], "outcome": "The top is a saddle that was converged on DFT's forces, with a negative curvature along its mode. DFT relaxations from its two sides gave the structures before and after it. Those could stop at 0.05 eV/Å, so either may be a shelf and no true minimum.", "top_above_the_reactants_eV": {"covered": {"rev-vdW-DF2": 0.61, "r²SCAN+rVV10": 0.7, "optB88-vdW": 0.63, "RPBE": 0.84, "range": "0.23 eV, 33% of their mean size (0.09 eV without RPBE)"}, "clean": {"rev-vdW-DF2": 0.25, "r²SCAN+rVV10": 0.23, "optB88-vdW": 0.29, "RPBE": 0.25}}, "top_above_the_free_molecule_eV": {"covered": {"rev-vdW-DF2": 0.13, "r²SCAN+rVV10": 0.21, "optB88-vdW": 0.06, "RPBE": 1.14, "range": "1.08 eV, 281% of their mean size (0.15 eV without RPBE)", "signs": "agree"}, "clean": {"rev-vdW-DF2": -0.63, "r²SCAN+rVV10": -0.68, "optB88-vdW": -0.44, "RPBE": 0.28}}, "top_above_the_products_eV": {"covered": {"rev-vdW-DF2": 1.64, "r²SCAN+rVV10": 1.93, "optB88-vdW": 1.64, "RPBE": 2.02, "range": "0.38 eV, 21% of their mean size (0.29 eV without RPBE)"}, "clean": {"rev-vdW-DF2": 0.89, "r²SCAN+rVV10": 0.98, "optB88-vdW": 0.86, "RPBE": 0.75}}, "reaction_energy_eV": {"covered": {"rev-vdW-DF2": -1.03, "r²SCAN+rVV10": -1.23, "optB88-vdW": -1.01, "RPBE": -1.18, "range": "0.22 eV, 20% of their mean size (0.22 eV without RPBE)", "signs": "agree"}, "clean": {"rev-vdW-DF2": -0.64, "r²SCAN+rVV10": -0.75, "optB88-vdW": -0.57, "RPBE": -0.5}}, "rise_of_the_top_from_the_clean_face_eV": {"rev-vdW-DF2": 0.76, "r²SCAN+rVV10": 0.89, "optB88-vdW": 0.49, "RPBE": 0.86, "range": "0.40 eV, 53% of their mean size (0.40 eV without RPBE)", "signs": "agree"}, "rates": {"about": "By transition-state theory, at kT/h over the highest in free energy of the top and the two sides, with no tunnelling, diffusion or count of equivalent paths. Where two fragments meet, a constant is per site, and is to be multiplied by both coverages. The adsorbate's atoms vibrate harmonically on a rigid slab, with imaginary modes and those under 50 cm⁻¹ raised to that, which understates the entropy of what is loosely bound. They leave out the layer's own vibrations and the entropy of its arrangements.", "°C": [200, 300, 400], "forward": {"rev-vdW-DF2_zero_point_change_to_the_top_eV": -0.02, "rev-vdW-DF2_prefactor_over_the_top_at_300_°C_per_s": "1.1e+12", "log10_rate_constant_per_s": {"rev-vdW-DF2": [5.7, 6.9, 7.6], "r²SCAN+rVV10": [4.8, 6.1, 7.0], "optB88-vdW": [5.6, 6.7, 7.5], "RPBE": [3.3, 4.8, 5.9], "range": [2.4, 2.1, 1.7], "range_without_RPBE": [0.9, 0.8, 0.6]}}, "backward": {"rev-vdW-DF2_zero_point_change_to_the_top_eV": -0.01, "rev-vdW-DF2_prefactor_over_the_top_at_300_°C_per_s": "3.0e+12", "log10_rate_constant_per_s": {"rev-vdW-DF2": [-4.9, -1.9, 0.3], "r²SCAN+rVV10": [-8.0, -4.4, -1.9], "optB88-vdW": [-4.9, -1.9, 0.3], "RPBE": [-9.0, -5.2, -2.6], "range": [4.1, 3.3, 2.9], "range_without_RPBE": [3.1, 2.5, 2.2]}}, "from_the_gas": {"about": "Of an ideal gas that is trapped at every collision, and then either leaves or takes this step, on 15 sites a nm².", "collisions_per_site_and_s_at_10_Pa": [8000.0, 7300.0, 6700.0], "log10_chance_per_collision": {"rev-vdW-DF2": [-5.5, -5.0, -4.7], "r²SCAN+rVV10": [-6.3, -5.8, -5.3], "optB88-vdW": [-4.7, -4.4, -4.2], "RPBE": [-16.2, -13.9, -12.3], "range": [11.5, 9.5, 8.1], "range_without_RPBE": [1.6, 1.4, 1.1]}}}, "in_rev-vdW-DF2": {"apart": {"SiH2Cl2*": "no bond to the slab", "Cl*": "Cl to 1 Si", "SiH2Cl*": "Si to 1 Si"}, "along_the_path": {"before": {"eV_against_the_top_on_the_structures_mesh": -0.55, "parting_Cl1–Si2_Å": 2.06, "bonded": "no bond to the slab"}, "top": {"eV_against_the_top_on_the_structures_mesh": 0.0, "parting_Cl1–Si2_Å": 2.22, "bonded": "Si to 1 Si"}, "after": {"eV_against_the_top_on_the_structures_mesh": -0.38, "parting_Cl1–Si2_Å": 3.11, "bonded": "Cl to 1 Si; Si to 1 Si"}}, "at_the_top": {"bonds_to_the_slab_Å": {"Si2–Si(l)": [2.55]}, "own_bonds_Å": {"Cl1–Si2": 2.22, "Si2–H3": 1.49, "Si2–H4": 1.49, "Si2–Cl5": 2.21}, "bader_charge_e": -0.33, "bader_charges_e": {"Cl1": -0.72, "Si2": 2.38, "H3": -0.63, "H4": -0.62, "Cl5": -0.74}, "work_function_eV": {"the_layer_alone": 4.92, "with_it": 5.2}, "wavenumbers_cm-1": "98i 37 48 49 99 114 190 322 376 498 698 879 924 2118 2157", "structure_Å": "Cl1 0.00 0.00 2.67; Si2 -1.80 1.29 2.53; H3 -1.31 2.69 2.38; H4 -2.14 0.99 3.94; Cl5 -3.94 1.32 1.98; Si(l) -1.42 0.68 0.08"}}, "notes": ["SiH2Cl2* is bound differently on the clean face (Si to 1 Si and 2 Ta; H to 1 Ta (×2)), so the two faces' values are of unlike states.", "SiH2Cl2* is taken as it lands from the gas, with no full bond from its Si to the slab. A form with one may be much lower, and may be the one in which it lands on another face.", "In RPBE the reactant lies above the free molecule at this structure, so barriers and rates from that state mean little there."], "doubts": ["Some of these results are doubtful; see the notes after them."], "notes_on_the_results": {"doubts": ["In rev-vdW-DF2 2 of 4 starts of SiH2Cl2* on the clean face didn't stay as they were. The lowest of those became SiHCl2* + H*, 0.06 eV above the given state, which may be short-lived."]}, "run_times": ["a search for a fragment's layers with the learned potential PET-MAD (120 atoms): 3,167 s on 16 vCPUs (AMD EPYC).", "anneals by molecular dynamics, and relaxations with a learned potential, and not DFT (105 atoms): 94 s on one shared H100.", "relaxations with a learned potential, and not DFT (105 atoms): 2 s on one shared H100.", "rev-vdW-DF2 relaxation of a slab in our DFT code, 4 runs (105 atoms): 73 to 184 s each on 16 vCPUs (AMD EPYC).", "rev-vdW-DF2 single point on a slab in our DFT code, with a search for lower electronic states, 4 runs (105 to 110 atoms): 32 to 622 s each on 16 vCPUs (AMD EPYC, Intel Xeon).", "a search for a fragment's poses with the learned potential PET-MAD (110 atoms): 663 s on 16 vCPUs (Intel Xeon).", "a search for a step's saddles with the learned potential PET-MAD (110 atoms): 2,065 s on 16 vCPUs (Intel Xeon).", "rev-vdW-DF2 search for a saddle and its ends in our DFT code, with the learned potential PET-MAD choosing the steps (110 atoms): 1,105 s on 16 vCPUs (Intel Xeon).", "r²SCAN+rVV10 single point on a slab in our DFT code, with a search for lower electronic states, 2 runs (105 to 110 atoms): 469 to 628 s each on 16 vCPUs (Intel Xeon).", "optB88-vdW single point on a slab in our DFT code, with a search for lower electronic states, 2 runs (105 to 110 atoms): 74 to 168 s each on 16 vCPUs (AMD EPYC, Intel Xeon).", "RPBE single point on a slab in our DFT code, with a search for lower electronic states, 2 runs (105 to 110 atoms): 60 to 79 s each on 16 vCPUs (AMD EPYC).", "rev-vdW-DF2 force constants of an adsorbate by finite differences in our DFT code (110 atoms): 538 s on 16 vCPUs (AMD EPYC)."]}